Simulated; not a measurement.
{"formula": "TaMnRuIr", "space_group": "F-43m", "property": "plasma frequency and Fermi velocity", "method": {"name": "r²SCAN", "program": "The DFT code and BoltzTraP2 26.3.1", "known_error": "In our tests on 28 metals, its plasma frequencies missed the measured ones by 13% in the median and were mostly too high, most of all in the magnets Fe and FeSn, at 1.7 and 2.6 times the measured."}, "notes": ["BoltzTraP2 interpolated the bands from 752 irreducible k-points. The sums over the Fermi surface are at 300 K, without spin–orbit coupling. The plasma frequency is Drude's, unscreened. All electrons are taken to have one mean free path λ, which isn't calculated. Correlations that make electrons heavier are left out.", "These are the figures of the magnetic order that is given, and can change much with that order.", "The remaining notes are on the crystal's structure and ground state.", "r²SCAN can give a metal moments that are too large, or that the real one lacks, and can choose the wrong order."], "structure": {"cell": {"a": 6.214}, "sites": [["Ta", "4a", 0, 0, 0], ["Mn", "4b", 0.5, 0.5, 0.5], ["Ru", "4c", 0.25, 0.25, 0.25], ["Ir", "4d", 0.75, 0.75, 0.75]], "relaxed_in": "r²SCAN", "starting_structure": "a calculated one from the Alexandria database"}, "values": {"plasma_frequency_eV": 3.03, "rms_fermi_velocity_1e5_m_per_s": 6.61, "resistivity_times_mean_free_path_1e-16_ohm_m2": 37.1, "spin_polarisation_of_current_percent": 7}, "ground_state": {"method": "r²SCAN", "program": "dft", "energy_above_hull_meV_per_atom": 0, "magnetic_order": "ferromagnetic"}, "notes_on_the_results": {"notes": ["The mean plasma frequency is 2.21 eV for the majority spin and 2.07 eV for the minority spin, which add in squares. In these sums the two spins have 0.05 and 0.07 states per eV and atom, with root-mean-square velocities of 7.78 and 5.76 × 10⁵ m/s. With one relaxation time, the current's spin polarisation is 7%, in favour of the majority spin."]}, "run_times": {"this_property": ["r²SCAN single point with band energies, 6 runs (4 atoms, 15×15×15 k-mesh, spin-polarised): from 19 s (bands at 56 k-points) to 44 s (bands at 320 k-points) on 4 vCPUs (AMD EPYC), summing to 3.2 min.", "r²SCAN single point with band energies (4 atoms, 15×15×15 k-mesh, bands at 752 k-points, spin-polarised): 15 s on 16 vCPUs (AMD EPYC).", "BoltzTraP2, band interpolation and Boltzmann transport, 4 runs (4 atoms, 7 bands): from 12 s (56 irreducible k-points) to 27 s (752 irreducible k-points) on 4 vCPUs (AMD EPYC), summing to 67 s.", "Together these used 21 vCPU-minutes."]}}